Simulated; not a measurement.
{"subject": "A step of wet etching: the Si–O bond of Si(CH₃)(OH)₂–OSiH₃, attacked in water by water, with no further water molecules", "context": "The cluster is a free molecule that stands for one site of a low-k organosilicate, with no lattice to hold it. The etchant is met in rinses and every aqueous bath. Clusters and etchants are crossed systematically, so this needn't be a workable etch, and one step's rate isn't a film's etch rate.", "cluster_smiles": "C[Si:1](O)(O)[O:2][SiH3]", "etchant_smiles": "[OH2:3]", "numbered_atoms": "1 is the centre, 2 leaves it, and 3 or an atom like it attacks. Protons on N, O, S and halogens are free to move, so the names are of the starting forms.", "total_charge": 0, "method": {"search": "A learned potential (OrbMol-v2), with a correction for the solvent that we fitted to DFT, searched at random for the complexes, intermediates and saddles, with protons passing directly or by way of the other molecules. It kept only paths on which the named etchant breaks the named bond, though a water may bind the centre too, and which leave the cluster's other bonds whole. So an attack by another of the molecules, on another bond or on a capping group may be faster. Most of that search ran on a quicker network that we taught to copy the potential, which then refined the lowest. All structures are closed shells, so no path by way of radicals, or of the solid's own electrons and holes, was searched.", "structures_and_vibrations": "B3LYP-D4 in PySCF, in a C-PCM continuum of water with SMD's radii (but at least 2 Å for metals), then converged the lowest candidates, followed each saddle downhill to both its ends by relaxations in short steps, and gave the vibrations, by differences of its forces. Its basis is def2-SVP on H to F, and def2-TZVP on heavier atoms without the main groups' f functions, with diffuse functions on N, chalcogens and halogens. Every structure, vibration and energy here is from DFT or beyond. ", "energies": "Final energies are single points by PySCF, in the def2-TZVPD basis with density fitting, in SMD's continuum of water at 25 °C, with SMD18's radii for Br and I and at least 2 Å for each metal. Elements past Kr have def2's scalar-relativistic core potentials, and there is no other relativity, no spin–orbit coupling and no counterpoise correction. The second continuum is C-PCM, with 1.2 times the van der Waals radii (1.32 Å for H, and at least 2.4 Å for metals) and no surface tensions. The values in a vacuum are on the same structures. There most ions with two or more negative charges don't bind their last electrons, which only the basis holds in. CCSD(T) is a composite estimate of its basis limit in a vacuum, with ωB97M-V's solvation energy added: Hartree–Fock in quadruple zeta, MP2's correlation extrapolated from triple and quadruple zeta (both by PySCF), and Psi4's DLPNO-CCSD(T) less its local MP2 in triple zeta, with its normal cut-offs, but for a tight one on pairs and looser ones on triples. The bases are jun-cc-pV(n+d)Z for H, B to F and Al to Cl, cc-pwCVnZ for the d block, and aug-cc-pwCVnZ less its highest diffuse shell for the heavier p block, with core potentials from Cu on. The d block's outer cores and the heavier p block's d shells are correlated, and other cores are frozen. On 14 small reactions of ours, the local approximation was 0.014 eV (0.6% of their mean size) from canonical CCSD(T) on average, and at most 0.04 eV (3%), and bound every complex a little too weakly.", "charges_and_bond_orders": "Charges, Wiberg's bond orders (both in intrinsic atomic orbitals) and frontier levels are ωB97M-V's in SMD. Atoms are numbered by their lines in that point's own structure, and angles are in degrees.", "free_energies": "A free energy adds to each method's energy the zero-point and thermal terms of a rigid rotor and harmonic oscillator, with Grimme's free-rotor entropy for soft modes, at 1 mol/L. Each state is the lowest arrangement that was found for it, with no symmetry number or entropy of conformers, so values are for one bond. Changes of conformer and of hydrogen bonds, the moves of protons away from an intermediate's centre or within the reactants' and products' complexes, and a metal's uptake of water are all taken to be fast.", "barriers_and_rates": "The barrier is the largest rise in free energy along the path, from the separate reactants, their complex, or any intermediate that is reached before that rise's top. B3LYP-D4, with estimated thermal terms, judges which minima off the path are so reached. But where such a minimum seemed deep enough to raise the barrier, and its way in lay within about 30 kJ/mol of that top, ωB97M-V at 25 °C settles it for all methods. Every method's barrier is along the path that is lowest by ωB97M-V, which needn't be its own lowest. Rates are Eyring's, with no tunnelling or recrossing. The continuum is that of pure water at 25 °C at every temperature, which is a rough stand-in for a hot or concentrated bath, and its own entropy is counted in the energy. Bringing molecules together costs a gas's entropy here, so a barrier from the separate reactants probably grows too fast with temperature, by roughly 15 kJ/mol in 100 K, and these rates give no reliable activation energy."}, "known_errors": "These calculations missed their check against measurements, in every method. On 31 measured rates of molecules in water, ωB97M-V's barriers are 13 kJ/mol (17%) off on average, which is over a hundredfold in rate. It orders 49 of 53 clearly different pairs of molecules' rates rightly, but its differences are about as far off as the measured ones are large. Against 19 etch rates of Si, Ge and their compounds, each taken as one site's barrier, it's 27 kJ/mol (30%) off, and orders only 16 of 21 clear pairs rightly, so it doesn't predict selectivities. Its 22 activation energies are 30 kJ/mol (51%) too low on average. No molecule tested an oxidation, fluoride's attack on Si, or any bond of Si or Ge but Si–O, and nothing tested HfO₂, ZrO₂, a low-k film or any III–V compound but AlN. For Si–O bonds, ωB97M-V's barriers are 13 kJ/mol (19%) too high on average for four methylsiloxanes with H₃O⁺ and OH⁻, but 30 (30%) too low against six etch rates of silica. In our own tests, three new searches in place of the one, with an earlier and less thorough way of following them up, moved 102 barriers by 4 kJ/mol (6%) on average, 13 of them by over 10, and by at most 26. Converging and vibrating the structures again in a triple-zeta basis on every atom moved 21 smaller cases' barriers by 1.2 kJ/mol (1.4%) on average, and by at most 4. The forces leave out the grid's response. Adding it, on a finer grid, moved 34 structures' free energies by 0.3 kJ/mol on average (0.4% of a typical barrier), and by at most 3.", "separate_reactants": {"about": "The zero of every level is the cluster alone at 1 mol/L, and the etchant together with its waters at 55.3 mol/L, each in the continuum.", "cluster": {"centre": "Si2", "centre's_charge": 1.86, "centre's_neighbours": [{"atoms": "Si2–O5", "group": "O(Si), which leaves", "length_ang": 1.635, "bond_order": 0.72, "charge": -1.02, "hydrogen_bonds_accepted": 0}, {"atoms": "Si2–C1", "group": "CH₃", "length_ang": 1.839, "bond_order": 0.8, "charge": -0.94, "angle_from_the_leaving_atom": 112}, {"atoms": "Si2–O3", "group": "OH", "length_ang": 1.648, "bond_order": 0.75, "charge": -0.91, "hydrogen_bonds_accepted": 0, "angle_from_the_leaving_atom": 110}, {"atoms": "Si2–O4", "group": "OH", "length_ang": 1.653, "bond_order": 0.74, "charge": -0.92, "hydrogen_bonds_accepted": 0, "angle_from_the_leaving_atom": 104}], "highest_filled_eV": -10.98, "lowest_empty_eV": 0.73}, "etchant_with_its_waters": {"molecules": "H₂O", "highest_filled_eV": -11.678}}, "mechanism": "associative: the centre takes a new group, and the bond breaks afterwards", "lowest_path_found": [{"point": "the reactants' complex", "molecules": "Si₂CH₈O₃ + H₂O", "free_energy_at_25_C_kJ_per_mol": {"ωB97M-V": 8.1, "PBE0-D3(BJ)": 5.1, "r²SCAN-D4": 5.3, "LC-ωPBE-D3(BJ)": 9.0, "CCSD(T)": 9.2, "ωB97M-V in C-PCM": 8.8}, "energy_without_thermal_terms_by_ωB97M-V_kJ_per_mol": -19.8, "centre": "Si2", "centre's_charge": 1.84, "centre's_neighbours": [{"atoms": "Si2–O5", "group": "O(Si), which leaves", "length_ang": 1.644, "bond_order": 0.71, "charge": -1.02, "hydrogen_bonds_accepted": 0}, {"atoms": "Si2–C1", "group": "CH₃", "length_ang": 1.841, "bond_order": 0.81, "charge": -0.94, "angle_from_the_leaving_atom": 109}, {"atoms": "Si2–O3", "group": "OH", "length_ang": 1.657, "bond_order": 0.72, "charge": -0.92, "hydrogen_bonds_accepted": 0, "angle_from_the_leaving_atom": 108}, {"atoms": "Si2–O4", "group": "OH", "length_ang": 1.635, "bond_order": 0.78, "charge": -0.94, "hydrogen_bonds_accepted": 0, "angle_from_the_leaving_atom": 111}], "imaginary_modes_counted_as_real_per_cm": ["38i"]}, {"point": "saddle 1", "what": "Between the two ends of its descents, Si2–O7 forms.", "unstable_mode_per_cm": "127i", "that_mode_mostly_changes": ["Si2–O7"], "free_energy_at_25_C_kJ_per_mol": {"ωB97M-V": 120.7, "PBE0-D3(BJ)": 123.7, "r²SCAN-D4": 119.8, "LC-ωPBE-D3(BJ)": 125.8, "CCSD(T)": 126.2, "ωB97M-V in C-PCM": 124.2}, "energy_without_thermal_terms_by_ωB97M-V_kJ_per_mol": 80.8, "centre": "Si2", "centre's_charge": 1.8, "centre's_neighbours": [{"atoms": "Si2–O5", "group": "O(Si), which leaves", "length_ang": 1.72, "bond_order": 0.6, "charge": -1.03, "hydrogen_bonds_accepted": 0}, {"atoms": "Si2–C1", "group": "CH₃", "length_ang": 1.875, "bond_order": 0.77, "charge": -0.93, "angle_from_the_leaving_atom": 97}, {"atoms": "Si2–O3", "group": "OH", "length_ang": 1.673, "bond_order": 0.72, "charge": -0.92, "hydrogen_bonds_accepted": 0, "angle_from_the_leaving_atom": 96}, {"atoms": "Si2–O4", "group": "OH", "length_ang": 1.708, "bond_order": 0.67, "charge": -0.93, "hydrogen_bonds_accepted": 0, "angle_from_the_leaving_atom": 157}, {"atoms": "Si2–O7", "group": "OH₂", "length_ang": 2.068, "bond_order": 0.32, "charge": -0.68, "hydrogen_bonds_accepted": 0, "angle_from_the_leaving_atom": 78}]}, {"point": "intermediate 1", "what": "an adduct", "molecules": "Si₂CH₁₀O₄", "free_energy_at_25_C_kJ_per_mol": {"ωB97M-V": 115.0, "PBE0-D3(BJ)": 117.7, "r²SCAN-D4": 114.0, "LC-ωPBE-D3(BJ)": 118.7, "CCSD(T)": 119.8, "ωB97M-V in C-PCM": 120.1}, "energy_without_thermal_terms_by_ωB97M-V_kJ_per_mol": 77.2, "centre": "Si2", "centre's_charge": 1.8, "centre's_neighbours": [{"atoms": "Si2–O5", "group": "O(Si), which leaves", "length_ang": 1.748, "bond_order": 0.56, "charge": -1.04, "hydrogen_bonds_accepted": 0}, {"atoms": "Si2–C1", "group": "CH₃", "length_ang": 1.87, "bond_order": 0.77, "charge": -0.93, "angle_from_the_leaving_atom": 97}, {"atoms": "Si2–O3", "group": "OH", "length_ang": 1.685, "bond_order": 0.72, "charge": -0.91, "hydrogen_bonds_accepted": 0, "angle_from_the_leaving_atom": 92}, {"atoms": "Si2–O4", "group": "OH", "length_ang": 1.729, "bond_order": 0.62, "charge": -0.95, "hydrogen_bonds_accepted": 0, "angle_from_the_leaving_atom": 163}, {"atoms": "Si2–O7", "group": "OH₂", "length_ang": 1.912, "bond_order": 0.39, "charge": -0.66, "hydrogen_bonds_accepted": 0, "angle_from_the_leaving_atom": 81}]}, {"point": "saddle 2", "what": "Between the two ends of its descents, Si2–O5 breaks and H16 moves from O4 to O5.", "unstable_mode_per_cm": "378i", "that_mode_mostly_changes": ["O5–H16"], "free_energy_at_25_C_kJ_per_mol": {"ωB97M-V": 150.6, "PBE0-D3(BJ)": 148.3, "r²SCAN-D4": 144.3, "LC-ωPBE-D3(BJ)": 153.4, "CCSD(T)": 159.6, "ωB97M-V in C-PCM": 152.3}, "energy_without_thermal_terms_by_ωB97M-V_kJ_per_mol": 116.9, "centre": "Si2", "centre's_charge": 1.82, "centre's_neighbours": [{"atoms": "Si2–O5", "group": "O(Si), which leaves", "length_ang": 2.184, "bond_order": 0.26, "charge": -1.05, "hydrogen_bonds_accepted": 0}, {"atoms": "Si2–C1", "group": "CH₃", "length_ang": 1.849, "bond_order": 0.81, "charge": -0.92, "angle_from_the_leaving_atom": 89}, {"atoms": "Si2–O3", "group": "OH", "length_ang": 1.649, "bond_order": 0.77, "charge": -0.9, "hydrogen_bonds_accepted": 0, "angle_from_the_leaving_atom": 84}, {"atoms": "Si2–O4", "group": "OH₂", "length_ang": 1.795, "bond_order": 0.49, "charge": -0.71, "hydrogen_bonds_accepted": 0, "angle_from_the_leaving_atom": 69}, {"atoms": "Si2–O7", "group": "OH", "length_ang": 1.675, "bond_order": 0.71, "charge": -0.93, "hydrogen_bonds_accepted": 0, "angle_from_the_leaving_atom": 164}], "other_changing_bonds": [{"atoms": "O4–H16", "length_ang": 1.056, "bond_order": 0.58}, {"atoms": "O5–H16", "length_ang": 1.453, "bond_order": 0.21}]}, {"point": "the products' complex", "molecules": "SiCH₆O₃ + SiH₄O", "free_energy_at_25_C_kJ_per_mol": {"ωB97M-V": 28.6, "PBE0-D3(BJ)": 26.3, "r²SCAN-D4": 25.1, "LC-ωPBE-D3(BJ)": 30.1, "CCSD(T)": 32.2, "ωB97M-V in C-PCM": 29.0}, "energy_without_thermal_terms_by_ωB97M-V_kJ_per_mol": -1.7, "centre": "Si2", "centre's_charge": 1.85, "centre's_neighbours": [{"atoms": "Si2–O5", "group": "OH(Si), which leaves", "length_ang": 3.777, "bond_order": 0, "charge": -0.94, "hydrogen_bonds_accepted": 0}, {"atoms": "Si2–C1", "group": "CH₃", "length_ang": 1.839, "bond_order": 0.81, "charge": -0.94}, {"atoms": "Si2–O3", "group": "OH", "length_ang": 1.659, "bond_order": 0.71, "charge": -0.88, "hydrogen_bonds_accepted": 1}, {"atoms": "Si2–O4", "group": "OH", "length_ang": 1.646, "bond_order": 0.75, "charge": -0.91, "hydrogen_bonds_accepted": 0}, {"atoms": "Si2–O7", "group": "OH", "length_ang": 1.647, "bond_order": 0.76, "charge": -0.91, "hydrogen_bonds_accepted": 0}]}], "barrier": {"at_25_C_kJ_per_mol": {"ωB97M-V": 150.6, "PBE0-D3(BJ)": 148.3, "r²SCAN-D4": 144.3, "LC-ωPBE-D3(BJ)": 153.4, "CCSD(T)": 159.6, "ωB97M-V in C-PCM": 152.3}, "range_over_the_methods_kJ_per_mol": 15.3, "that_range_as_percent_of_ωB97M-V's_barrier": 10, "by_ωB97M-V_it_runs": "from the separate reactants to saddle 2", "its_parts_by_ωB97M-V_kJ_per_mol": {"energy_in_a_vacuum": 116.9, "the_continuum": -0.1, "zero_point_energy": 6.1, "thermal_enthalpy": -4.8, "minus_T_times_entropy": 32.4}, "the_same_rise_by_the_structures'_B3LYP-D4_kJ_per_mol": 160.5}, "rates": [{"celsius": 25, "barrier_by_ωB97M-V_kJ_per_mol": 150.6, "log10_of_the_rate_per_second_in_pure_water": {"ωB97M-V": -13.6, "PBE0-D3(BJ)": -13.2, "r²SCAN-D4": -12.5, "LC-ωPBE-D3(BJ)": -14.1, "CCSD(T)": -15.2, "ωB97M-V in C-PCM": -13.9}}, {"celsius": 80, "barrier_by_ωB97M-V_kJ_per_mol": 156.4, "log10_of_the_rate_per_second_in_pure_water": {"ωB97M-V": -10.3, "PBE0-D3(BJ)": -9.9, "r²SCAN-D4": -9.3, "LC-ωPBE-D3(BJ)": -10.7, "CCSD(T)": -11.6, "ωB97M-V in C-PCM": -10.5}}, {"celsius": 160, "barrier_by_ωB97M-V_kJ_per_mol": 164.7, "log10_of_the_rate_per_second_in_pure_water": {"ωB97M-V": -6.9, "PBE0-D3(BJ)": -6.6, "r²SCAN-D4": -6.1, "LC-ωPBE-D3(BJ)": -7.2, "CCSD(T)": -8.0, "ωB97M-V in C-PCM": -7.1}}], "another_path": {"mechanism": "direct: no adduct of the new group was found to lie on the path", "points": ["the reactants' complex", {"point": "saddle 3", "what": "Between the two ends of its descents, Si2–O7 forms, Si2–O5 breaks and H16 moves from O7 to O5.", "unstable_mode_per_cm": "424i", "that_mode_mostly_changes": ["O5–H16"], "free_energy_at_25_C_kJ_per_mol": {"ωB97M-V": 150.8, "PBE0-D3(BJ)": 148.2, "r²SCAN-D4": 143.9, "LC-ωPBE-D3(BJ)": 153.3, "CCSD(T)": 159.3, "ωB97M-V in C-PCM": 152.9}, "energy_without_thermal_terms_by_ωB97M-V_kJ_per_mol": 118.6, "centre": "Si2", "centre's_charge": 1.82, "centre's_neighbours": [{"atoms": "Si2–O5", "group": "O(Si), which leaves", "length_ang": 2.172, "bond_order": 0.27, "charge": -1.04, "hydrogen_bonds_accepted": 0}, {"atoms": "Si2–C1", "group": "CH₃", "length_ang": 1.849, "bond_order": 0.81, "charge": -0.93, "angle_from_the_leaving_atom": 90}, {"atoms": "Si2–O3", "group": "OH", "length_ang": 1.652, "bond_order": 0.77, "charge": -0.9, "hydrogen_bonds_accepted": 0, "angle_from_the_leaving_atom": 85}, {"atoms": "Si2–O4", "group": "OH", "length_ang": 1.681, "bond_order": 0.68, "charge": -0.94, "hydrogen_bonds_accepted": 0, "angle_from_the_leaving_atom": 158}, {"atoms": "Si2–O7", "group": "OH₂", "length_ang": 1.782, "bond_order": 0.5, "charge": -0.71, "hydrogen_bonds_accepted": 0, "angle_from_the_leaving_atom": 69}], "other_changing_bonds": [{"atoms": "O5–H16", "length_ang": 1.441, "bond_order": 0.22}, {"atoms": "O7–H16", "length_ang": 1.061, "bond_order": 0.57}]}, "the products' complex"], "barrier_at_25_C_kJ_per_mol": {"ωB97M-V": 150.8, "PBE0-D3(BJ)": 148.2, "r²SCAN-D4": 143.9, "LC-ωPBE-D3(BJ)": 153.3, "CCSD(T)": 159.3, "ωB97M-V in C-PCM": 152.9}}, "net_reaction": {"about": "That bond's reaction with the neutral reagent, between separate molecules in the continuum with no explicit water, each at 1 mol/L but for water, which is pure. Against eight measured equilibria, ωB97M-V's net reactions are 28 kJ/mol (109%) too favourable for the four in which HF replaces a borate's OH, and 6 (47%) off on average for the rest.", "smiles": "C[Si](O)(O)O[SiH3] + O >> C[Si](O)(O)O + O[SiH3]", "free_energy_at_25_C_kJ_per_mol": {"ωB97M-V": 4.8, "PBE0-D3(BJ)": 5.0, "r²SCAN-D4": 4.0, "LC-ωPBE-D3(BJ)": 6.6, "CCSD(T)": 6.9, "ωB97M-V in C-PCM": 5.6}, "energy_without_thermal_terms_by_ωB97M-V_kJ_per_mol": 19.6}, "starts_in_the_search": 11027, "series": ["Si–OSiH₃, with OH or CH₃ on the centre, in which what changes is the number of CH₃ groups on the centre", "Si(OH)₂R–OSiH₃, in which what changes is the group R on the centre", "Si(CH₃)(OH)₂–OSiH₃ with each etchant"], "structures_ang": {"the separate cluster": ["C -0.397 -0.706 -1.971", "Si 0.187 -0.639 -0.228", "O 1.637 -1.423 -0.179", "O -0.876 -1.294 0.856", "O 0.368 0.902 0.288", "Si 0.000 2.008 1.450", "H -0.552 -1.749 -2.290", "H -1.351 -0.166 -2.078", "H 0.341 -0.245 -2.646", "H 2.095 -1.509 0.671", "H -1.137 -2.221 0.750", "H 0.542 1.575 2.761", "H 0.614 3.298 1.059", "H -1.471 2.168 1.558"], "the reactants' complex": ["C -0.717 -2.323 -1.217", "Si 0.068 -0.807 -0.528", "O 1.100 -0.068 -1.594", "O 0.976 -1.201 0.774", "O -1.106 0.268 -0.118", "Si -1.470 1.800 0.356", "O 2.142 0.836 2.139", "H -1.399 -2.778 -0.482", "H -1.299 -2.078 -2.120", "H 0.047 -3.068 -1.490", "H 0.728 0.304 -2.408", "H 1.420 -0.470 1.275", "H -0.690 2.163 1.566", "H -1.154 2.760 -0.730", "H -2.918 1.856 0.664", "H 1.469 1.513 2.317", "H 2.804 1.292 1.595"], "saddle 1": ["C 0.411 -1.010 -1.438", "Si 0.356 -0.666 0.405", "O -0.539 -1.658 1.412", "O 1.861 -1.416 0.709", "O -0.796 0.609 0.336", "Si -1.667 1.497 -0.718", "O 1.233 0.786 1.589", "H -0.604 -1.053 -1.866", "H 0.947 -0.197 -1.957", "H 0.930 -1.951 -1.670", "H -1.451 -1.359 1.543", "H 2.121 -1.493 1.639", "H -2.370 2.568 0.034", "H -0.802 2.133 -1.747", "H -2.685 0.669 -1.418", "H 0.854 1.679 1.525", "H 2.201 0.863 1.622"], "intermediate 1": ["C -1.252 -1.088 0.568", "Si -0.506 0.061 -0.703", "O 0.073 -0.461 -2.197", "O -2.018 0.541 -1.391", "O 1.109 0.083 -0.032", "Si 1.972 -0.440 1.243", "O -0.416 1.897 -0.176", "H -2.273 -1.406 0.311", "H -1.292 -0.582 1.548", "H -0.627 -1.986 0.697", "H 1.013 -0.690 -2.169", "H -1.956 1.009 -2.237", "H 1.393 0.025 2.534", "H 3.355 0.092 1.137", "H 2.047 -1.926 1.288", "H -1.051 2.560 -0.497", "H 0.429 2.310 0.073"], "saddle 2": ["C -1.166 1.173 -0.276", "Si -0.943 -0.572 0.289", "O -0.601 -1.001 1.844", "O -0.226 -1.746 -0.865", "O 1.216 -0.294 0.119", "Si 2.248 0.952 0.013", "O -2.510 -1.149 0.163", "H -2.231 1.449 -0.281", "H -0.769 1.300 -1.296", "H -0.625 1.869 0.382", "H 0.329 -0.856 2.078", "H -0.589 -1.876 -1.759", "H 2.094 1.723 -1.256", "H 3.661 0.481 0.070", "H 2.053 1.915 1.135", "H 0.732 -1.305 -0.806", "H -2.670 -2.062 0.447"], "the products' complex": ["C 2.105 1.738 1.062", "Si 0.674 0.797 0.392", "O 1.043 -0.067 -0.976", "O 0.151 -0.438 1.346", "O -0.646 -2.124 -1.606", "Si -2.109 -2.001 -0.844", "O -0.523 1.890 0.102", "H 2.450 2.491 0.335", "H 2.944 1.060 1.284", "H 1.825 2.261 1.990", "H 1.366 0.408 -1.757", "H -0.239 -0.231 2.208", "H -3.093 -2.709 -1.697", "H -2.504 -0.577 -0.692", "H -2.093 -2.639 0.496", "H 0.024 -1.429 -1.402", "H -1.374 1.571 -0.241"], "saddle 3": ["C -0.197 0.087 -1.649", "Si -1.019 -0.442 -0.080", "O -0.729 -1.942 0.549", "O -2.652 -0.615 -0.442", "O 0.745 0.145 1.043", "Si 2.267 0.597 0.703", "O -1.388 0.903 1.029", "H 0.807 -0.351 -1.750", "H -0.800 -0.216 -2.519", "H -0.094 1.184 -1.673", "H 0.156 -2.024 0.938", "H -2.890 -1.348 -1.026", "H 3.050 0.798 1.956", "H 2.972 -0.437 -0.107", "H 2.328 1.875 -0.064", "H -0.413 0.901 1.448", "H -2.143 0.883 1.645"]}, "run_times": ["search by a learned potential (OrbMol-v2) plus a model of solvation, 3 runs (11 to 17 atoms): 84 to 1,210 s each on 16 vCPUs (AMD EPYC, Intel Xeon).", "convergence of saddles, with the descents to their ends, by B3LYP-D4 in C-PCM water, in PySCF, 3 runs (17 atoms): 245 to 448 s each on 4 vCPUs (AMD EPYC, Intel Xeon).", "relaxation of the lowest candidates by B3LYP-D4 in C-PCM water, in PySCF, 7 runs (3 to 17 atoms): 17 to 259 s each on 4 vCPUs (AMD EPYC).", "vibrations by B3LYP-D4 in C-PCM water, in PySCF, 6 runs (17 atoms): 196 to 289 s each on 16 vCPUs (AMD EPYC, Intel Xeon).", "vibrations by B3LYP-D4 in C-PCM water, in PySCF, 4 runs (3 to 14 atoms): 7 to 393 s each on 4 vCPUs (AMD EPYC).", "search by a learned potential (OrbMol-v2) plus a model of solvation, 2 runs (3 to 6 atoms): 10 to 18 s each on 4 vCPUs (AMD EPYC).", "def2-TZVPD single points in PySCF, in four functionals in SMD water, and in ωB97M-V also in C-PCM and a vacuum, 10 runs (3 to 17 atoms): 18 to 495 s each on 4 vCPUs (AMD EPYC, Intel Xeon)."]}